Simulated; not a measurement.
{"formula": "BeZnGe2As4", "space_group": "I-42m", "property": "surface energy and work function", "of": {"face": "(0 0 1)", "terminations": ["half a plane of BeZn, with 2 As at 1.27 Å beneath it as cut", "half a plane of BeZn, with 2 As at 1.27 Å beneath it as cut"]}, "method": {"name": "r²SCAN on a slab", "program": "dft", "known_error": "In our r²SCAN tests, work functions were 0.2 eV too low on average and up to 0.7 (37 faces of 16 crystals), and five elements' mean surface energies within 21% of measurement; compounds' are untested."}, "notes": ["The surface stress is rough: in our test on one face of a metal, it went from 0.8 to 1.9 N/m with the mesh and the thickness.", "The cut leaves half of one plane on each side, and a face that ends in a whole plane can have very different values.", "The cut breaks 6.5 Be–As (2.25 Å) and 6.5 Zn–As (2.42 Å) bonds per nm², for the two new faces together.", "The slab's two sides end in the same planes, but their atoms may lie differently, so its energy and stress are their means, and any pair of numbers has one for each.", "The slab is bare and stoichiometric. A learned potential (PET-OMat) chose its cut and starting positions, from which r²SCAN relaxed it, with its middle held. A reconstruction may have been missed, and no other thickness was tried."], "caution": "Some of these results are doubtful; see the notes after them.", "values": {"mean_surface_energy_J_per_m2": 0.99, "work_function_eV": null, "mean_tensile_surface_stress_averaged_over_directions_N_per_m": 0.6, "outer_atoms_move_out_from_slab_middle_A": [{"Be": -1.19, "Zn": 1.86}, {"Be": -1.19, "Zn": -0.95}]}, "structure": {"cell": {"a": 5.536, "c": 10.987}, "sites": [["Be", "2a", 0, 0, 0], ["Zn", "2b", 0, 0, 0.5], ["Ge", "4d", 0, 0.5, 0.25], ["As", "8i", 0.2367, 0.2367, 0.1157]], "relaxed_in": "r²SCAN", "starting_structure": "a calculated one from the Alexandria database", "slab": {"atoms": 48, "thickness_A": 16.5, "surface_cell": {"a": 7.83, "b": 7.83, "gamma": 90.0}}}, "ground_state": {"method": "r²SCAN", "program": "dft", "energy_above_hull_meV_per_atom": 15, "magnetic_order": "none"}, "notes_on_the_results": {"notes": ["The crystal has next to no gap, but the slab has one of 0.53 eV, and its Fermi level is taken at the middle of that. So its levels are unreliable, and aren't given as values.", "Relaxing forms new As–As bonds of 2.51 Å.", "It moves Zn atoms by up to 1.9 Å, so the values are of a face that has rearranged, and may no longer end as it was cut.", "Another cut of this face gives 0.9 J/m², as the mean of its two sides.", "The remaining notes are on the crystal's structure and ground state.", "In r²SCAN, a gap as narrow as this crystal's is often half the real one, or less."]}, "run_times": {"this_property": ["The learned potential PET-OMat, first guess at the structure, which DFT may not use (8 atoms): 7 s on 4 vCPUs (AMD EPYC).", "The learned potential PET-OMat, screening and relaxations of candidate slabs, 3 runs (at most 112 atoms): from 38 s (1 face) to 6.1 min (13 faces) on 16 vCPUs, summing to 8.4 min.", "r²SCAN relaxation in a fixed cell, 6 runs (cell with vacuum): from 44 s (48 atoms, 25 k-points, 6 steps) to 2.0 min (48 atoms, 21 k-points, 9 steps) on 16 vCPUs (AMD EPYC), summing to 8.1 min.", "r²SCAN single point, 7 runs: from 60 s (16 atoms, 700 k-points) to 2.5 min (48 atoms, 50 k-points, cell with vacuum) on 16 vCPUs (AMD EPYC), summing to 10 min.", "r²SCAN single point (8 atoms, 1,260 k-points): 2.2 min on 4 vCPUs (AMD EPYC).", "r²SCAN single point (8 atoms, 1,360 k-points): 4 s on one H100 GPU.", "r²SCAN single point (16 atoms, 588 k-points): 89 s on 4 vCPUs (AMD EPYC 9R45).", "r²SCAN single point with band energies, 5 runs (cell with vacuum): from 86 s (48 atoms, 49 k-points, bands at 16 k-points) to 2.8 min (48 atoms, 50 k-points, bands at 18 k-points) on 16 vCPUs (AMD EPYC), summing to 9.9 min.", "Together these used 10 vCPU-hours and 4 s of an H100.", "These runs were for 6 cuts of its faces together."]}}